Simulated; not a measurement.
{"formula": "Al2CO", "space_group": "R-3m", "property": "large polarons", "method": {"name": "r²SCAN, by Fröhlich's model and Feynman's solution of it, from the band masses, the Born charges and the vibrations at Γ", "program": "dft", "known_error": "In our tests on six simple semiconductors and halides, the electrons' coupling lay within 20% of the value that follows from measurements in five (listed by Devreese, arXiv:cond-mat/0004497) and was half of it in CuCl (whose measured phonon we took from memory), and holes, edges of d or f bands and compounds of Pb, Bi or Po weren't tested."}, "notes": ["Masses are in electron masses, at the polar phonons' energy from each band edge, and α is the Fröhlich coupling. The model leaves out short-range forces, which can trap a carrier whatever its α.", "The remaining notes are on the crystal's structure and ground state.", "The gap in r²SCAN is typically 20 to 30% too narrow, by our tests."], "caution": "Some of these results are doubtful; see the notes after them.", "values": {"electron_frohlich_coupling": 0.814, "electron_polaron_binding_meV": 76, "electron_polaron_mass_m_e": 0.36, "hole_frohlich_coupling": null, "hole_polaron_binding_meV": null, "hole_polaron_mass_m_e": null, "mean_longitudinal_polar_phonon_meV": 93}, "structure": {"cell": {"a": 3.063, "c": 29.256}, "sites": [["Al", "3a", 0, 0, 0], ["Al", "3b", 0, 0, 0.5], ["Al", "6c", 0, 0, 0.2374], ["C", "6c", 0, 0, 0.1225], ["O", "6c", 0, 0, 0.3019]], "relaxed_in": "r²SCAN", "starting_structure": "a calculated one from the Alexandria database"}, "ground_state": {"method": "r²SCAN", "program": "dft", "energy_above_hull_meV_per_atom": 85, "magnetic_order": "none"}, "notes_on_the_results": {"notes": ["ε∞ is 5.38 and ε₀ is 14.5, and 1/ε∞ − 1/ε₀, as a mean over directions, is 0.117. The longitudinal polar modes that screen most lie between 52 and 115 meV.", "Electrons, at Γ: the conductivity mass is 0.31, and α uses ⟨√m⟩² = 0.32. Summed over the polar modes, α is 0.81, and with a mean phonon of 92 meV the length √(ħ/2mω) is 11.3 Å. The polaron is bound by 76.1 meV, and its mass is 0.36.", "Holes, at Γ: the conductivity mass is 1.8, and α uses ⟨√m⟩² = 1.4, over 2 bands. Summed over the polar modes, α is 1.72, and with a mean phonon of 94 meV the length √(ħ/2mω) is 5.3 Å. The polaron is bound by 165 meV, and its mass is 3.2. With the band's anisotropy, the coupling is taken to add to the polaron's mass as α = 2.81 would in a round band. The bands' mixing, which is left out, would make the polaron heavier. By direction and band, the masses run from about 0.25 to 180 or more, so one mass stands for them only roughly. So heavy a carrier, with so short a length, may really be a small polaron, which this model doesn't describe. None of these numbers for the holes counts as a value, since in some directions their band turns back short of the energy at which its mass is fitted, which can make the conductivity mass several times too light.", "With so narrow a calculated gap, ε∞ and a light band's mass can be far off, and the polarons' values with them."]}, "run_times": {"this_property": ["r²SCAN DFPT Γ-point phonons, permittivity and Born charges with their ground state (8 atoms, 338 k-points, further k-points of its own for the field's response): 45 s on 4 vCPUs (Intel Xeon 6975P-C).", "r²SCAN single point with band energies (8 atoms, 128 k-points, bands at 56 k-points): 5 s on 4 vCPUs (AMD EPYC).", "Together these used 3.3 vCPU-minutes."]}}